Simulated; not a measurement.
{"formula": "Sc2ZnIn5", "space_group": "Amm2", "property": "orbital make-up of the electronic states", "method": {"name": "r²SCAN, with Löwdin's projections of the states", "program": "our DFT code", "known_error": "In our tests on 61 crystals, our DFT code and VASP agreed within 0.05 eV on a centre and 1 point on a share nine times in ten, but another choice of orbitals often changes a share by 10 to 60% of itself, and typically moves a centre by 0.1 eV, or by 0.3 for an early metal's d and 0.7 for a metal's p."}, "notes": ["Our DFT code projects the states on free atoms' orbitals, made orthogonal by Löwdin's method, and our own script averages over energy, so counts and shares are approximate.", "A shell's centre is the mean energy of the middle 80% of its filled states, over all its element's atoms, and its marks are the means around their 10% and 90% points. Its count includes its share of the bonds, so a formally empty shell has one too.", "In our tests against measurement (in arXiv:1505.05245 and arXiv:2007.11150), r²SCAN put the d states of Zn and Cd 1.6 to 3.2 eV too high.", "Energies are from the Fermi level, and states are counted down to −17 eV. A shell may have gaps between its marks, so its centre is a mean and needn't be a level. Weight in a distant band can pull a mark far out, and the centre too.", "Densities of states are of both spins, and are converged to about 5%, except beside narrow peaks and in dips. Those at the Fermi level are averaged over about 0.1 eV, so beside a steep edge they take in its tail.", "The rest of the states lies in shells that aren't named, such as most elements' outer s, or in no orbital, as between the atoms. Most metals' empty p shells aren't projected on, so their neighbours' counts and shares take in part of that weight.", "The d shell of Sc is wide enough to take in part of the neighbours' states, so its weight in the filled states and at the Fermi level can be too high.", "These states are calculated without spin–orbit coupling, which would split In 5p."], "structure": {"cell": {"a": 5.121, "b": 6.315, "c": 10.724}, "sites": [["Sc", "2a", 0, 0, 0], ["Sc", "2b", 0.5, 0, 0.3309], ["Zn", "2a", 0, 0, 0.4964], ["In", "2b", 0.5, 0, 0.832], ["In", "4d", 0, 0.2477, 0.7479], ["In", "4e", 0.5, 0.2398, 0.5789]], "relaxed_in": "r²SCAN", "starting_structure": "a calculated one from the Open Quantum Materials Database"}, "values": {"filled_shells": {"Sc 3d": {"electrons_per_atom": 2.0, "centre_eV": -1.78, "lower_mark_eV": -5.3, "upper_mark_eV": -0.3}, "Zn 3d": {"electrons_per_atom": 10.0, "centre_eV": -7.55, "lower_mark_eV": -7.7, "upper_mark_eV": -7.4}, "In 5s": {"electrons_per_atom": 1.1, "centre_eV": -5.78, "lower_mark_eV": -9.1, "upper_mark_eV": -1.8}, "In 5p": {"electrons_per_atom": 2.2, "centre_eV": -3.51, "lower_mark_eV": -7.7, "upper_mark_eV": -0.8}}, "states_at_the_fermi_level_per_eV_per_atom": 0.42, "mean_states_per_eV_per_atom_in_ranges_from_the_fermi_level": {"−1.5 to 0 eV": 0.46, "−0.3 to 0 eV": 0.41, "0 to 0.3 eV": 0.47, "0 to 1.5 eV": 0.67}, "shares_at_the_fermi_level_percent": {"Sc 3d": 45, "In 5p": 35, "In 5s": 10, "the rest": 10}, "states_at_the_fermi_level_per_eV_per_atom_of_its_element": {"Sc 3d": 0.76, "Zn 3d": 0.008, "In 5s": 0.068, "In 5p": 0.23}}, "ground_state": {"method": "r²SCAN", "program": "our DFT code", "energy_above_hull_meV_per_atom": 78, "magnetic_order": "none"}, "notes_on_the_results": {"notes": ["Within 1.5 eV of the Fermi level the density of states, per eV and atom and averaged over about 0.1 eV, is highest (0.90) at +0.75 eV. Within 1.5 eV of the Fermi level it is lowest (0.32) at −0.35 eV."]}, "run_times": {"this_property": ["Our DFT code, r²SCAN single point with density of states (8 atoms, 7×7×7 k-mesh, 1,872-point k-mesh for the density of states): 36 s on 16 vCPUs (AMD EPYC)."]}}